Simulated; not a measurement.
{"step": "Co(CH2CHCH2)(CO)3* → Co(CH2CHCH)(CO)3* + H*", "covered_by": "CH3*, 8 in the cell, or 5.4 a nm²", "face": "CoSi₂(111)", "about": "Part of a network of reactions for the thermal atomic layer deposition of CoSi2 on itself. The slab was cut from the crystal at rev-vdW-DF2's lattice (a = 5.349 Å), and is 10.7 Å thick, with its lowest 50% of atoms held and Si outermost. In rev-vdW-DF2 it had the lowest surface energy of 18 endings of 9 low-index faces that aren't polar, each in its smallest cell, at chemical potentials midway between those of the film's equilibria with its two neighbouring solids. In rev-vdW-DF2's tests of this slab with Cl, CO and an adatom, a finer k-mesh than the energies' moved an energy of adsorption by up to 0.02 eV (1.6%), a wider cell (where the site was the same) by 0.01 eV (1.2%), and more held layers by 0.09 eV (7.5%), where the percentages are of those energies' mean size.", "method": "Plane-wave PAW DFT in our DFT code. rev-vdW-DF2 made the structures and vibrations, from starts that learned potentials proposed, and r²SCAN+rVV10, optB88-vdW and RPBE are single points on those structures. optB88-vdW is close kin to rev-vdW-DF2, so their agreement shows little. RPBE has no dispersion, so it binds large fragments too weakly, to the slab and to each other. A star marks what is adsorbed. Energies are electronic, with no zero-point energy unless they say so. PET-MAD ran with D3 dispersion. The slab is Co48Si96, with its lowest 72 atoms held, in a cell of 1.49 nm² by 30 Å, with a dipole correction. Its k-mesh is 2×2 shifted for structures and 3×3 shifted for energies, which are extrapolated from a Gaussian smearing of 0.2 eV. Each energy had a search for lower electronic states. rev-vdW-DF2's also tested for a magnet, and the other methods have spin only where it found one. In a bond or a structure the slab's atoms are marked (s) and the layer's (l), and z is from the slab's highest atom under the layer alone. Atoms count as bonded within 1.22 times the sum of their covalent radii plus 0.1 Å, and hollows of different stacking aren't told apart. Wavenumbers are with the slab held still, so by the reduced mass the stretch of a bond to one of its atoms is too low, by up to about half where that atom is much the lighter. The layer is held still too, so the stretch of a heavy atom's bond to one of its light atoms can be several times too low. The layer's copies are spectators, and whatever the equation names is added to them. Every structure has that same count, which stay whole on the slab but are arranged anew, and its energy is taken against the layer alone, as its own search arranged it, which needn't be the lowest way. What is added can squeeze the spectators into the rest of a small cell, which can cost more than on a wide face at this coverage. Only a metal atom that is added, bare or in a complex, may bond to spectators, and not if one of its ligands is their like. Any other bond to one counts as another species, and so as another step. Whether such a layer would form, or last at a process's temperature, isn't tested here. Each reactant and product is at its lowest found, in a cell of its own with the whole layer. But Co(CH2CHCH2)(CO)3* was sought by landing the free molecule, so a lower form may lie behind a barrier. A path may pass through such a form, and the values still count from the given one.", "the_layer_alone_in_rev-vdW-DF2": {"copies_by_their_bonds": {"C to 1 Si": 8}, "it_rebuilds_the_face": "It moves atoms of the slab by up to about 0.9 Å."}, "search": "The learned potential PET-MAD began 18 scans and 40 guesses with the bonds half made, tried tops in 112 further arrangements of the spectators, and refined the lowest. Another search began from a low pose of Co(CH2CHCH2)(CO)3* that DFT had relaxed. DFT tried only the lowest few paths, and a lower one may exist. Moves between sites, of the spectators too, are taken to be faster than the step.", "known_errors": ["Against 15 barriers of small molecules on Ru, Rh, Ir and NiAl, derived from measurements (three are those of functionals that match molecular beams, one of them RPBE), the mean absolute error was 0.41 eV (46% of the mean size) in rev-vdW-DF2, 0.50 (55%) in r²SCAN+rVV10, 0.35 (39%) in optB88-vdW and 0.16 (18%) in RPBE. On average rev-vdW-DF2 put the 7 from the gas 0.56 eV (77%) too low, the 5 splittings on the surface 0.29 eV (31%) too low and the 3 recombinations 0.28 eV (22%) too high. In rev-vdW-DF2, 29 differences between them of over 0.2 eV (0.87 on average) were 58% off, and 86% had the right sign. So rev-vdW-DF2 missed our pass mark (0.2 eV and 25%, with differences under 50% off and 85% right in sign). RPBE met it. Trends between faces are barely tested. No measured case had a halogen, a precursor or a large ligand, or was on Mo or a silicide.", "In all 26 whole reactions that were checked against tabulated enthalpies (of metal halides, carbonyls and RuO₄), all four methods put the way from the gaseous precursor to the film too far uphill, by a mean 1.6 to 1.9 eV a molecule (47% to 57% of the mean size). Their spread doesn't show this error, and how it's shared among the steps is unknown.", "That check is of clean faces. Among spectators only two values were checked, water's binding among O on Ru and CO's barrier to burning among O on Rh (with 0.44 of a layer, against the measured 0.5), and the mean absolute error was 0.18 eV (20% of the mean size) in rev-vdW-DF2, 0.33 (37%) in r²SCAN+rVV10, 0.18 (21%) in optB88-vdW and 0.27 (30%) in RPBE. These are too few for a pass.", "A lower arrangement may exist. A fragment that is no step's reactant has seldom had such a start.", "Of 161 random states and tops on covered faces, a search twice as long from another seed found one lower by over 0.1 eV for 29 (18%), by 1.12 eV at most, and only a higher one for 25. It found one for 1 of the 2 that had none.", "In 14 random cases with no spin in the narrower cells, VASP's r²SCAN+rVV10 gave the saddles' heights over their two ends within 0.008 eV of this program's on average (1.0% of their mean size), and 0.04 eV at worst."], "outcome": "The top is a saddle that was converged on DFT's forces, with a negative curvature along its mode. DFT relaxations from its two sides gave the structures before and after it. Those could stop at 0.05 eV/Å, so either may be a shelf and no true minimum.", "top_above_the_reactants_eV": {"covered": {"rev-vdW-DF2": 1.38, "r²SCAN+rVV10": 1.36, "optB88-vdW": 1.49, "RPBE": 1.54, "range": "0.18 eV, 12% of their mean size (0.13 eV without RPBE)"}, "clean": {"rev-vdW-DF2": -0.02, "r²SCAN+rVV10": -0.35, "optB88-vdW": 0.23, "RPBE": 0.8}}, "top_above_the_free_molecule_eV": {"covered": {"rev-vdW-DF2": -0.32, "r²SCAN+rVV10": -0.47, "optB88-vdW": -0.35, "RPBE": 1.87, "range": "2.34 eV, 311% of their mean size (0.15 eV without RPBE)", "signs": "differ, but only by RPBE's"}, "clean": {"rev-vdW-DF2": -0.58, "r²SCAN+rVV10": -0.97, "optB88-vdW": -0.45, "RPBE": 1.09}}, "rise_of_the_top_from_the_clean_face_eV": {"rev-vdW-DF2": 0.26, "r²SCAN+rVV10": 0.49, "optB88-vdW": 0.1, "RPBE": 0.79, "range": "0.69 eV, 168% of their mean size (0.39 eV without RPBE)", "signs": "agree"}, "rates": {"about": "By transition-state theory, at kT/h over the highest in free energy of the top and the two sides, with no tunnelling, diffusion or count of equivalent paths. Where two fragments meet, a constant is per site, and is to be multiplied by both coverages. The adsorbate's atoms vibrate harmonically on a rigid slab, with imaginary modes and those under 50 cm⁻¹ raised to that, which understates the entropy of what is loosely bound. They leave out the layer's own vibrations and the entropy of its arrangements. The products apart have no energy here, so no rise to them is counted.", "°C": [200, 300, 400], "forward": {"rev-vdW-DF2_zero_point_change_to_the_top_eV": -0.2, "rev-vdW-DF2_prefactor_over_the_top_at_300_°C_per_s": "6.5e+12", "log10_rate_constant_per_s": {"rev-vdW-DF2": [0.2, 2.4, 4.0], "r²SCAN+rVV10": [0.5, 2.7, 4.2], "optB88-vdW": [-1.0, 1.5, 3.2], "RPBE": [-1.5, 1.1, 2.9], "range": [2.0, 1.6, 1.3], "range_without_RPBE": [1.5, 1.2, 1.0]}}, "from_the_gas": {"about": "Of an ideal gas that is trapped at every collision, and then either leaves or takes this step, on 15 sites a nm². It assumes a free way to where the path begins, which may be a ready hole in the layer, so the real chance may be orders of magnitude lower.", "collisions_per_site_and_s_at_10_Pa": [6000.0, 5400.0, 5000.0], "log10_chance_per_collision_if_the_way_in_is_free": {"rev-vdW-DF2": [-2.4, -3.2, -3.7], "r²SCAN+rVV10": [-0.8, -1.8, -2.5], "optB88-vdW": [-2.0, -2.9, -3.4], "RPBE": [-25.7, -22.4, -20.1], "range": [24.9, 20.6, 17.6], "range_without_RPBE": [1.6, 1.4, 1.2]}}}, "in_rev-vdW-DF2": {"apart": {"Co(CH2CHCH2)(CO)3*": "Co to 1 Co and 1 Si; C to 1 Si; C to 1 Co and 1 Si; O to 1 Si"}, "along_the_path": {"before": {"eV_against_the_top_on_the_structures_mesh": -1.39, "parting_C2–H3_Å": 1.1, "bonded": "Co to 1 Co and 1 Si; C to 1 Si; C to 1 Co and 1 Si; O to 1 Si"}, "top": {"eV_against_the_top_on_the_structures_mesh": 0.0, "parting_C2–H3_Å": 1.45, "bonded": "Co to 1 Co; C to 1 Si (×2); H to 1 Co; C to 1 Co and 1 Si; O to 1 Si"}, "after": {"eV_against_the_top_on_the_structures_mesh": -0.9, "parting_C2–H3_Å": 2.78, "bonded": "Co to 1 Co; C to 1 Si (×2); H to 1 Co; C to 1 Co and 1 Si; O to 1 Si"}}, "at_the_top": {"bonds_to_the_slab_Å": {"Co1–Co(s)": [2.7], "C2–Si(s)": [1.91], "H3–Co(s)": [1.79], "C10–Co(s)": [1.84], "C10–Si(s)": [2.17], "O11–Si(s)": [1.81], "C14–Si(s)": [2.0]}, "own_bonds_Å": {"Co1–C5": 2.12, "C2–C5": 1.44, "Co1–C7": 2.1, "C5–C7": 1.4, "Co1–C10": 1.8, "C10–O11": 1.3, "Co1–C12": 1.73, "C12–O13": 1.16, "Co1–C14": 1.92, "C14–O15": 1.19}, "bader_charge_e": -2.06, "bader_charges_e": {"Co1": 0.63, "C2": -0.75, "C5": -0.07, "C7": -0.17, "C10": 0.27, "O11": -1.29, "C12": 0.95, "O13": -1.11, "C14": 0.41, "O15": -1.09}, "work_function_eV": {"the_layer_alone": 4.21, "with_it": 4.43}, "wavenumbers_cm-1": "1116i 51 65 78 92 117 152 157 164 192 225 233 348 359 413 423 425 448 462 467 484 519 538 549 570 705 734 749 835 930 946 1009 1053 1119 1223 1267 1292 1378 1465 1729 2004 2938 3021 3037 3097", "to_the_nearest_spectators_Å": ["H4–H(l) 2.21", "O15–H(l) 2.48", "H3–C(l) 2.63"], "structure_Å": "Co1 0.00 0.00 2.25; C2 1.40 2.00 1.86; H3 0.97 2.96 0.86; H4 2.36 2.27 2.31; C5 0.32 2.02 2.80; H6 0.59 2.25 3.84; C7 -1.04 1.81 2.52; H8 -1.77 1.88 3.33; H9 -1.46 1.92 1.51; C10 0.82 -1.32 1.35; O11 1.42 -2.44 1.65; C12 0.39 -0.64 3.81; O13 0.65 -1.12 4.83; C14 -1.78 -0.70 2.09; O15 -2.56 -1.01 2.93; Co(s) 0.47 -0.65 -0.33; Si(s) 1.59 1.30 0.10; Co(s) 0.43 3.17 -0.84; Si(s) 1.58 -2.72 -0.13; Si(s) -1.86 -0.66 0.09; H(l) 4.57 2.16 2.31; H(l) -4.34 0.59 2.32; C(l) 1.49 5.30 1.93"}}, "notes": ["Co(CH2CHCH2)(CO)3* is bound differently on the clean face (no bond to the slab), so the two faces' values are of unlike states.", "The two faces' tops are bound in unlike ways, so their difference includes a change of path.", "Where a top lies below the reactants or the products, the barrier is only the rise to the higher of those.", "In RPBE the reactant lies above the free molecule at this structure, so barriers and rates from that state mean little there."], "doubts": ["The barrier to getting through the layer from the gas has no estimate here, and may be what limits this step.", "Some of these results are doubtful; see the notes after them."], "notes_on_the_results": {"doubts": ["Co(CH2CHCH2)(CO)3*, with the layer, moves an atom of the slab by about 0.94 Å, so it doesn't simply lie on the face as that was cut.", "The top, with the layer, moves an atom of the slab by about 0.95 Å, so it doesn't simply lie on the face as that was cut."]}, "run_times": ["a search for a fragment's layers with the learned potential PET-MAD (224 atoms): 6,232 s on 16 vCPUs (AMD EPYC).", "anneals by molecular dynamics, and relaxations with a learned potential, and not DFT (176 atoms): 115 s on one shared H100.", "relaxations with a learned potential, and not DFT (176 atoms): 1 s on one shared H100.", "rev-vdW-DF2 relaxation of a slab in our DFT code, 5 runs (176 atoms): 101 to 606 s each on 16 vCPUs (AMD EPYC, Intel Xeon).", "rev-vdW-DF2 single point on a slab in our DFT code, with a search for lower electronic states, 4 runs (176 to 191 atoms): 54 to 1,195 s each on 16 vCPUs (AMD EPYC, Intel Xeon).", "a search for a fragment's poses with the learned potential PET-MAD (159 atoms): 2,189 s on 16 vCPUs (AMD EPYC).", "a search for a step's saddles with the learned potential PET-MAD, 3 runs (159 to 191 atoms): 4,545 to 6,236 s each on 16 vCPUs (AMD EPYC).", "a search for a fragment's poses among spectators with the learned potential PET-MAD (191 atoms): 1,992 s on 16 vCPUs (Intel Xeon).", "rev-vdW-DF2 search for a saddle and its ends in our DFT code, with the learned potential PET-MAD choosing the steps, 2 runs (191 atoms): 2,169 to 2,253 s each on 16 vCPUs (Intel Xeon).", "r²SCAN+rVV10 single point on a slab in our DFT code, with a search for lower electronic states, 2 runs (176 to 191 atoms): 305 to 457 s each on 16 vCPUs (AMD EPYC, Intel Xeon).", "optB88-vdW single point on a slab in our DFT code, with a search for lower electronic states, 2 runs (176 to 191 atoms): 122 to 145 s each on 16 vCPUs (AMD EPYC, Intel Xeon).", "RPBE single point on a slab in our DFT code, with a search for lower electronic states, 2 runs (176 to 191 atoms): 102 to 258 s each on 16 vCPUs (Intel Xeon).", "rev-vdW-DF2 force constants of an adsorbate by finite differences in our DFT code, 3 runs (191 atoms): 1,089 to 1,848 s each on 16 vCPUs (Intel Xeon)."]}